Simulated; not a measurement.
{"material": "amorphous SiO₂/largely crystalline HfO₂ with an oxide layer of 75% Pb and 25% Cs", "family": "dipole layers between amorphous silica and largely crystalline hafnia", "design": {"dopant": "Cs", "codopant": "Pb", "share": 75}, "added_cations_1e14_per_cm2": {"Cs": 1.81, "Pb": 5.44}, "method": "Learned potentials made this structure. NEP89 quenched the two films, and PET-MAD relaxed them, and then, with every mass set to 25 u, melted the middle of the stack at 5000 K, held it at 3200 K for 4.5 ps, cooled it to 1400 K in 9 ps and then to 100 K, and relaxed it. r²SCAN at 500 eV (PAW, Γ point, dipole correction) then relaxed it for up to 12 steps, towards 0.12 eV/Å. Atoms tagged 0 stayed where the potentials put them, and those tagged 2 moved as one body. The undoped stacks' and crystalline oxides' values were calculated beforehand in the DFT code, with the same PAW files. A threshold shift is the vacuum step of a blank, which is the same stack with a layer of HfO₂, less this stack's.", "check_against_measurements": "This method missed its check: for six elements, differences between mean shifts were 0.32 V off, where 0.25 was allowed and predicting no change gives 0.44. That supports a large change's direction, and not its size. The other quantities are unchecked. No measured shift was compared for Cs. No measured shift was compared for Pb.", "limits": "There is no silicon channel, gate metal or fixed charge, and the layer was put at the interface by hand. The potentials have no explicit long-range electrostatics. PET-MAD's energies favour large dipoles more than r²SCAN's do, so it probably exaggerates differences between layers. The slab's free faces can set its gap. The melt's height is fixed by an assumed volume for each oxide, which the added thickness mostly repeats.", "note": "This is one small glass. Its step scatters from glass to glass by 0.6 to 1.2 V, depending on the layer, so only the mean of many is a prediction. A state's shares are as the DFT code divides it among the atoms, and another division would give other shares.", "zero_of_the_shifts": "The blank only adds HfO₂ to HfO₂, which should shift nothing, yet its vacuum step lies 0.26 ± 0.05 V from that of the stack with no layer, for an unknown cause. So the zero of these shifts is unsure by about that much, and those from the blank were mostly more negative than the measured ones.", "threshold_shift_of_all_cells_V": {"mean": -1.32, "standard_error": 0.08, "cells": 127, "mean_from_the_stack_with_no_layer": -1.052}, "r2SCAN": {"vacuum_step_hafnia_less_silica_eV": -0.106, "slab_gap_eV": 3.108, "highest_filled_state_shares": {"O": 0.95, "Si": 0.0, "Hf": 0.04, "Pb": 0.0, "Cs": 0.0}, "lowest_empty_state_shares": {"O": 0.36, "Si": 0.01, "Hf": 0.01, "Pb": 0.6, "Cs": 0.02}, "threshold_shift_V": -0.949, "largest_force_left_eV_per_angstrom": 0.12, "dopants": {"Cs": {"effective_coordination_number": 4.77, "oxygen_bond_angstrom": 3.051, "share_of_its_oxygens_on_Si": 0.22, "share_of_its_oxygens_on_Hf": 0.78}, "Pb": {"effective_coordination_number": 2.95, "oxygen_bond_angstrom": 2.291, "share_of_its_oxygens_on_Si": 0.31, "share_of_its_oxygens_on_Hf": 0.62}}, "Si_O_Si_bridges": 46, "oxygens_on_one_Si": 4, "O_O_bonds": 0}, "structure_from_the_learned_potentials": {"cell_angstrom": [10.5, 10.5, 30.0], "elements": "O Si O O O Si Si Si Si O O Si O O Si O O Si O O O Si O O O O O Si Si Si O O O O O Si O Si O Si O O O Si Si O O O Si Si O O Si O Si O O O O O O Si O O Si O O O O O O Si Hf O O Hf O Hf O Hf O O Hf O Hf O O O O O Hf Hf Hf O O Hf O O O Hf O Hf O Hf O O O O Hf Hf Hf Hf O Hf O O O Hf O O O O O Hf O Hf O O O O Hf O O O O Hf O O O O O Hf O O O O Pb Pb Pb O O O O O Cs Pb Cs Pb Pb", "tags": "000101101000011110101101111000110100010111000001100111101000011001010111222211211122221111112221221122221111221112222112212122111112211121222211111111111111111", "positions_angstrom": [[9.705, 2.914, 5.36], [5.353, 4.503, 6.771], [2.316, 9.972, 5.885], [6.204, 3.442, 10.619], [0.91, 6.389, 7.7], [9.203, 7.583, 12.122], [5.474, 8.938, 11.004], [0.956, 6.766, 6.101], [1.557, 6.922, 13.06], [6.154, 0.969, 7.966], [7.594, 1.298, 5.798], [10.492, 2.656, 8.51], [0.578, 3.699, 7.415], [6.753, 8.436, 10.167], [4.874, 2.558, 11.028], [1.657, 7.417, 10.012], [2.032, 9.983, 10.324], [9.18, 1.547, 6.137], [5.283, 10.3, 10.233], [6.654, 5.392, 6.391], [1.189, 3.488, 11.789], [2.477, 8.511, 10.871], [1.204, 1.643, 8.888], [10.09, 1.467, 12.067], [9.545, 9.191, 12.287], [5.358, 1.593, 12.237], [2.425, 5.708, 12.368], [7.882, 5.614, 7.397], [3.874, 9.891, 6.421], [2.011, 6.292, 8.886], [0.006, 6.704, 12.588], [6.539, 6.002, 10.219], [5.508, 2.968, 6.254], [1.589, 6.864, 14.657], [10.183, 0.298, 5.787], [0.75, 9.684, 6.35], [4.953, 0.424, 5.719], [7.591, 7.17, 9.692], [9.308, 1.839, 7.735], [2.394, 4.46, 11.323], [9.901, 10.465, 10.04], [3.767, 3.634, 11.535], [0.666, 5.363, 5.278], [6.073, 1.426, 6.401], [3.725, 6.947, 6.584], [9.153, 5.271, 6.552], [5.13, 4.514, 8.392], [2.181, 4.926, 9.761], [10.153, 3.013, 11.514], [10.303, 4.247, 6.094], [4.221, 5.457, 6.126], [9.883, 3.197, 9.918], [0.873, 0.078, 9.324], [7.72, 0.496, 11.734], [6.331, 4.568, 9.487], [3.804, 10.355, 7.985], [9.207, 3.942, 12.441], [2.442, 7.147, 5.648], [4.506, 8.368, 6.346], [0.769, 9.697, 7.983], [0.193, 8.203, 5.884], [6.433, 0.43, 12.787], [5.772, 9.411, 12.518], [7.91, 7.113, 8.047], [4.909, 0.551, 8.935], [2.064, 8.344, 12.437], [7.689, 4.542, 8.618], [4.317, 1.914, 9.648], [3.37, 6.848, 8.18], [4.072, 8.15, 10.835], [8.968, 7.189, 10.537], [9.284, 0.134, 11.544], [0.924, 6.59, 24.283], [0.916, 2.588, 22.715], [0.924, 5.113, 22.9], [4.422, 1.336, 24.296], [7.871, 9.72, 19.042], [2.653, 8.28, 19.318], [2.674, 5.439, 24.716], [0.926, 0.455, 20.633], [8.044, 1.933, 19.006], [4.35, 4.352, 19.109], [6.172, 3.999, 23.189], [6.174, 0.188, 24.722], [0.92, 1.333, 24.295], [7.92, 10.366, 22.901], [4.282, 1.832, 19.012], [2.666, 9.547, 21.047], [2.698, 4.295, 21.13], [9.672, 4.604, 21.006], [6.081, 3.054, 19.201], [4.438, 0.426, 20.62], [7.923, 6.589, 24.286], [4.419, 7.837, 22.708], [0.922, 10.368, 22.894], [9.802, 3.113, 19.341], [2.671, 2.63, 24.67], [7.917, 2.589, 22.71], [0.965, 9.744, 19.044], [9.689, 8.596, 19.086], [6.175, 7.879, 24.663], [7.922, 1.338, 24.294], [4.423, 10.364, 22.907], [2.672, 3.998, 23.194], [9.673, 9.562, 21.017], [2.487, 8.127, 17.345], [2.725, 6.772, 20.817], [6.184, 9.584, 21.058], [6.172, 9.251, 23.191], [9.671, 9.254, 23.18], [6.129, 8.339, 19.255], [2.687, 3.005, 19.564], [6.167, 1.556, 20.652], [4.423, 6.584, 24.291], [2.666, 7.882, 24.661], [9.665, 2.634, 24.672], [7.918, 7.839, 22.701], [1.048, 5.674, 20.709], [1.077, 4.426, 19.174], [9.673, 5.444, 24.714], [4.422, 5.113, 22.9], [7.741, 4.491, 19.143], [9.673, 7.884, 24.651], [4.449, 5.739, 20.592], [4.419, 2.585, 22.71], [2.671, 9.25, 23.186], [9.566, 3.52, 17.34], [9.697, 1.585, 20.808], [0.639, 7.217, 19.527], [4.41, 7.103, 19.044], [7.773, 5.662, 20.755], [9.674, 0.19, 24.711], [6.172, 5.438, 24.714], [6.154, 6.847, 20.736], [4.451, 9.611, 19.101], [7.927, 0.503, 20.593], [2.668, 0.187, 24.714], [2.679, 1.527, 20.941], [7.922, 5.116, 22.898], [0.924, 7.838, 22.697], [6.169, 2.63, 24.665], [9.67, 4.001, 23.195], [6.132, 4.325, 21.072], [6.443, 8.069, 17.269], [8.372, 7.117, 19.524], [0.989, 1.934, 19.072], [8.493, 5.534, 17.221], [7.199, 5.012, 13.109], [10.376, 4.41, 14.414], [8.344, 4.788, 14.993], [6.255, 2.994, 17.209], [7.971, 7.115, 13.029], [6.738, 0.568, 14.331], [9.679, 8.398, 17.048], [4.429, 0.437, 16.376], [8.038, 1.947, 16.634], [4.179, 5.898, 16.408], [7.775, 8.763, 15.704], [1.128, 8.832, 15.897]]}, "structure_after_r2SCAN": {"cell_angstrom": [10.5, 10.5, 30.0], "elements": "O Si O O O Si Si Si Si O O Si O O Si O O Si O O O Si O O O O O Si Si Si O O O O O Si O Si O Si O O O Si Si O O O Si Si O O Si O Si O O O O O O Si O O Si O O O O O O Si Hf O O Hf O Hf O Hf O O Hf O Hf O O O O O Hf Hf Hf O O Hf O O O Hf O Hf O Hf O O O O Hf Hf Hf Hf O Hf O O O Hf O O O O O Hf O Hf O O O O Hf O O O O Hf O O O O O Hf O O O O Pb Pb Pb O O O O O Cs Pb Cs Pb Pb", "tags": "000101101000011110101101111000110100010111000001100111101000011001010111222211211122221111112221221122221111221112222112212122111112211121222211111111111111111", "positions_angstrom": [[9.705, 2.914, 5.36], [5.353, 4.503, 6.771], [2.316, 9.972, 5.885], [6.23, 3.41, 10.567], [0.91, 6.389, 7.7], [9.208, 7.602, 12.061], [5.516, 8.966, 11.018], [0.956, 6.766, 6.101], [1.545, 6.924, 13.012], [6.154, 0.969, 7.966], [7.594, 1.298, 5.798], [10.492, 2.656, 8.51], [0.578, 3.699, 7.415], [6.796, 8.438, 10.208], [4.879, 2.586, 10.992], [1.692, 7.43, 10.004], [2.044, 9.994, 10.319], [9.18, 1.547, 6.137], [5.344, 10.315, 10.218], [6.654, 5.392, 6.391], [1.261, 3.422, 11.741], [2.508, 8.526, 10.862], [1.204, 1.643, 8.888], [10.123, 1.453, 12.047], [9.514, 9.222, 12.215], [5.34, 1.629, 12.216], [2.417, 5.714, 12.327], [7.882, 5.614, 7.397], [3.874, 9.891, 6.421], [2.011, 6.292, 8.886], [0.021, 6.764, 12.502], [6.524, 6.013, 10.197], [5.508, 2.968, 6.254], [1.552, 6.883, 14.613], [10.183, 0.298, 5.787], [0.75, 9.684, 6.35], [4.953, 0.424, 5.719], [7.598, 7.167, 9.689], [9.308, 1.839, 7.735], [2.404, 4.458, 11.297], [9.901, 10.48, 9.985], [3.819, 3.701, 11.491], [0.666, 5.363, 5.278], [6.073, 1.426, 6.401], [3.725, 6.947, 6.584], [9.153, 5.271, 6.552], [5.13, 4.514, 8.392], [2.172, 4.92, 9.735], [10.194, 3.018, 11.523], [10.303, 4.247, 6.094], [4.221, 5.457, 6.126], [9.902, 3.2, 9.915], [0.886, 0.084, 9.317], [7.725, 0.567, 11.611], [6.334, 4.574, 9.483], [3.804, 10.355, 7.985], [9.286, 3.951, 12.432], [2.442, 7.147, 5.648], [4.506, 8.368, 6.346], [0.769, 9.697, 7.983], [0.193, 8.203, 5.884], [6.48, 0.52, 12.694], [5.821, 9.488, 12.52], [7.91, 7.113, 8.047], [4.909, 0.551, 8.935], [2.108, 8.347, 12.427], [7.689, 4.542, 8.618], [4.293, 1.902, 9.642], [3.37, 6.848, 8.18], [4.109, 8.193, 10.836], [8.996, 7.168, 10.483], [9.291, 0.167, 11.48], [1.321, 7.385, 23.803], [1.313, 3.383, 22.235], [1.321, 5.908, 22.419], [4.819, 2.131, 23.815], [8.261, 10.516, 18.568], [3.042, 9.026, 18.85], [3.07, 6.235, 24.235], [1.338, 1.203, 20.172], [8.444, 2.779, 18.566], [4.735, 5.103, 18.641], [6.568, 4.795, 22.709], [6.571, 0.983, 24.241], [1.317, 2.128, 23.814], [8.317, 11.162, 22.42], [4.654, 2.568, 18.574], [3.064, 10.313, 20.567], [3.107, 5.084, 20.662], [10.041, 5.366, 20.486], [6.443, 3.793, 18.727], [4.828, 1.172, 20.154], [8.319, 7.384, 23.805], [4.816, 8.632, 22.227], [1.319, 11.163, 22.413], [10.263, 3.849, 18.892], [3.068, 3.425, 24.189], [8.314, 3.385, 22.229], [1.376, 10.495, 18.58], [10.079, 9.375, 18.632], [6.571, 8.674, 24.183], [8.318, 2.133, 23.813], [4.82, 11.16, 22.426], [3.069, 4.793, 22.713], [10.069, 10.346, 20.542], [2.854, 8.818, 16.878], [3.11, 7.544, 20.335], [6.582, 10.357, 20.581], [6.569, 10.046, 22.711], [10.068, 10.049, 22.699], [6.536, 9.08, 18.816], [3.096, 3.76, 19.133], [6.555, 2.32, 20.18], [4.82, 7.379, 23.81], [3.063, 8.677, 24.18], [10.061, 3.429, 24.191], [8.315, 8.634, 22.22], [1.441, 6.442, 20.239], [1.503, 5.178, 18.721], [10.07, 6.24, 24.233], [4.818, 5.908, 22.42], [7.992, 5.354, 18.549], [10.069, 8.68, 24.17], [4.836, 6.498, 20.124], [4.816, 3.381, 22.23], [3.068, 10.046, 22.705], [10.095, 4.268, 16.906], [10.114, 2.356, 20.339], [1.007, 7.968, 19.06], [4.81, 7.854, 18.592], [8.145, 6.418, 20.26], [10.07, 0.985, 24.231], [6.569, 6.233, 24.233], [6.544, 7.609, 20.295], [4.843, 10.352, 18.631], [8.323, 1.289, 20.121], [3.064, 0.983, 24.234], [3.074, 2.295, 20.51], [8.318, 5.912, 22.418], [1.321, 8.634, 22.216], [6.566, 3.426, 24.184], [10.067, 4.797, 22.714], [6.535, 5.083, 20.586], [6.852, 8.685, 16.857], [8.751, 7.896, 19.056], [1.412, 2.675, 18.606], [8.867, 6.37, 16.785], [7.387, 4.966, 13.102], [10.728, 4.494, 14.668], [8.571, 4.893, 14.928], [6.491, 3.59, 16.745], [7.968, 7.152, 12.956], [6.888, 0.735, 14.21], [10.059, 9.171, 16.622], [4.521, 1.165, 15.995], [8.321, 2.695, 16.157], [4.622, 6.638, 15.983], [8.098, 9.309, 15.211], [1.413, 9.236, 15.397]]}, "run_times": ["melt and quench of 2 cells with the learned potential PET-MAD, 64 runs (159 atoms): 3,173 to 6,071 s each on 4 vCPUs (AMD EPYC).", "r²SCAN relaxation, 127 runs (159 atoms): 117 to 1,198 s each on 16 vCPUs (AMD EPYC, Intel Xeon).", "HSE06 single point, 4 runs (159 atoms): 474 to 796 s each on 16 vCPUs (AMD EPYC, Intel Xeon)."]}